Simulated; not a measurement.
{"title": "Diffusion of O through NbB₂, as an interstitial", "series": ["Light impurities in NbB₂, between the sites", "O in conducting borides, oxides and phosphides, between the sites"], "method": "Plane-wave PAW DFT in VASP 6.6.1, in a neutral periodic cell of the ideal crystal, of fixed size, with no spin–orbit coupling. The supercells have no spin, though PBEsol tested the guest's main structures for a moment. The learned potentials PET-OMat-S 1.0 and PET-MAD-S 1.6 proposed structures and shaped the optimiser's steps, and give none of the values. r²SCAN relaxed them with quicker settings: a coarse 2×2×2 k-mesh, a smearing of 0.2 eV, a cutoff of 400 eV, and softer PAW datasets, some with fewer semicore shells. Those also gave the guest's force constants, by central differences with the host held still. Its final energies are single points at 500 eV, with the recommended or harder datasets, on a 5×5×5 mesh in the coarse mesh's density (Harris's energy), extrapolated from a smearing of 0.1 eV to none. For those each structure was given any symmetry that it had within 0.1 Å, and stretched to those datasets' lattice, which was relaxed at 800 eV. r²SCAN+rVV10, PBEsol and RPBE gave single points at those structures on the coarse mesh, stretched to each one's own lattice (for r²SCAN+rVV10 only to first order, by the pressure), and take r²SCAN's correction for the mesh and its force constants. Each relaxed its own gases and elements.", "search": "Between them the potentials found 15 forms and tried 133 paths. r²SCAN's runs on those that could matter numbered 7 for single points, 1 for relaxations and 3 for searches for saddles. Each new saddle that converged was followed down to its ends. Twenty random cases were searched again, harder and from another seed but with the same potentials. They gave no path that was over 0.02 eV (1%) lower. The guest may push out a host atom that stays near, but the crystal has no other defect. In a real film, grain boundaries are often much faster than the lattice.", "definitions": "A migration barrier is the highest saddle of the lowest path found on which the guest can travel without end in those directions, over its lowest form. Directions are on the conventional cell's three axes. The diffusivity is a lone interstitial's, from harmonic transition-state theory for each hop found, summed over the crystal's network of them. It counts only the guest's own vibrations, and leaves out the host's, tunnelling, recrossing, expansion, melting and changes of phase. The theory fails where a barrier is under a few kT, and an error of 0.1 eV is 0.75 decades at 400 °C. The activation energy and D₀ are those of the tangent to ln D against 1/kT. The permeability is the interstitials' steady flux times a film's thickness, with 1 bar of each named gas on one side and no guest on the other. It assumes a dilute solution, surfaces in equilibrium with the gases, and that no compound of the guest forms, so under a reactive gas it's only a coefficient, to be scaled down to the guest's real activity. A relaxation volume is the defect's swelling of the crystal at a fixed shape: the rise in the cell's pressure times its volume, over the bulk modulus for an even scaling of the perfect crystal. A free crystal's can differ much where the crystal is anisotropic or its atoms shift under pressure, and a small one even in sign. The strain energy is roughly what the even swelling would release, and hasn't been taken off.", "known_errors": "The main method was set against measurements of B, C, N or O in compounds: 1 of its activation energies was off by 8% (0.17 eV too high). That had too few cases for a verdict. Any other quantity here is unchecked. In tests, a still finer mesh moved barriers by up to 0.04 eV (3%) in eight cases, harder datasets at 600 eV by up to 0.01 eV (1%) in six, and a self-consistent density by as much in five. The fine mesh's own correction can be 0.2 eV (about 10%), so the path that the coarse one chose may not be quite the lowest. The cell's size wasn't tested. Relaxation volumes come from the coarse mesh, and were up to 12% off for five interstitials, and probably about 20% for copper's vacancy, though one doubtful test gave 50%. A hop that seemed to lie well under the highest had only one single point, which can miss its top.", "doubts": ["Some of these results are doubtful; see the notes after them."], "host": {"name": "NbB₂", "structure": "AlB₂ type", "space_group": "P6/mmm (191)", "r²SCAN lattice constants, Å": [3.101, 3.101, 3.322], "r²SCAN bulk modulus, under a uniform stretch with no relaxation, GPa": 297, "supercell": "192 sites, about 12 Å or more from their images", "formation energy, eV per atom": {"r²SCAN": -0.76, "r²SCAN+rVV10": -0.77, "PBEsol": -0.79, "RPBE": -0.72}, "r²SCAN mean Bader charges, e": {"Nb": 1.39, "B": -0.7}}, "traps": "In r²SCAN, the B vacancy binds this guest by 1.00 eV. In r²SCAN, the Nb vacancy binds this guest by 1.24 eV. With vacancies in equilibrium, r²SCAN has at most about 10^-7 of the guests as interstitials at 400 °C. So a measured diffusivity would be that much lower, unless the guest moves faster with vacancies, which wasn't calculated. Such traps lower the effective diffusivity, but not the steady permeation by interstitials.", "values": {"migration barrier within the (0 0 1) plane, eV": {"static": {"r²SCAN": 0.97, "r²SCAN+rVV10": 0.94, "PBEsol": 0.87, "RPBE": 0.89}, "with zero-point energies": {"r²SCAN": 0.93, "r²SCAN+rVV10": 0.9, "PBEsol": 0.83, "RPBE": 0.85}}, "migration barrier in all three dimensions, eV": {"static": {"r²SCAN": 1.35, "r²SCAN+rVV10": 1.3, "PBEsol": 1.04, "RPBE": 1.2}, "with zero-point energies": {"r²SCAN": 1.3, "r²SCAN+rVV10": 1.26, "PBEsol": 1.0, "RPBE": 1.15}}, "agreement": "r²SCAN, r²SCAN+rVV10, PBEsol and RPBE put the lowest static barrier from 0.87 to 0.97 eV, a spread of 10% of r²SCAN's value.", "diffusivity in the fastest direction": {"direction, in r²SCAN at 400 °C": "within the (0 0 1) plane", "log₁₀ D, with D in m²/s": {"100 °C": {"r²SCAN": -19.8, "r²SCAN+rVV10": -19.5, "PBEsol": -18.4, "RPBE": -18.7}, "400 °C": {"r²SCAN": -14.0, "r²SCAN+rVV10": -13.9, "PBEsol": -13.3, "RPBE": -13.4}, "800 °C": {"r²SCAN": -11.4, "r²SCAN+rVV10": -11.2, "PBEsol": -10.9, "RPBE": -11.0}}, "activation energy at 400 °C, eV": {"r²SCAN": 0.96, "r²SCAN+rVV10": 0.93, "PBEsol": 0.86, "RPBE": 0.88}, "log₁₀ D₀ at 400 °C, with D₀ in m²/s": {"r²SCAN": -6.9, "r²SCAN+rVV10": -6.9, "PBEsol": -6.9, "RPBE": -6.9}}, "diffusivity in the slowest direction": {"direction, in r²SCAN at 400 °C": "along [0 0 1]", "log₁₀ D, with D in m²/s": {"100 °C": {"r²SCAN": -24.2, "r²SCAN+rVV10": -23.6, "PBEsol": -20.0, "RPBE": -22.1}, "400 °C": {"r²SCAN": -16.2, "r²SCAN+rVV10": -15.8, "PBEsol": -13.9, "RPBE": -15.0}, "800 °C": {"r²SCAN": -12.4, "r²SCAN+rVV10": -12.2, "PBEsol": -11.0, "RPBE": -11.7}}, "activation energy at 400 °C, eV": {"r²SCAN": 1.34, "r²SCAN+rVV10": 1.29, "PBEsol": 1.02, "RPBE": 1.19}, "log₁₀ D₀ at 400 °C, with D₀ in m²/s": {"r²SCAN": -6.2, "r²SCAN+rVV10": -6.2, "PBEsol": -6.2, "RPBE": -6.2}}, "log₁₀ of the permeability in the fastest direction, in atoms m⁻¹ s⁻¹": {"under O₂": {"100 °C": {"r²SCAN": -18.6, "r²SCAN+rVV10": -17.4, "PBEsol": -19.6, "RPBE": -24.0}, "400 °C": {"r²SCAN": -2.6, "r²SCAN+rVV10": -1.9, "PBEsol": -3.2, "RPBE": -5.6}, "800 °C": {"r²SCAN": 4.9, "r²SCAN+rVV10": 5.3, "PBEsol": 4.5, "RPBE": 3.0}}, "under H₂O and H₂": {"100 °C": {"r²SCAN": -46.9, "r²SCAN+rVV10": -45.7, "PBEsol": -50.0, "RPBE": -50.8}, "400 °C": {"r²SCAN": -17.1, "r²SCAN+rVV10": -16.4, "PBEsol": -18.8, "RPBE": -19.3}, "800 °C": {"r²SCAN": -3.2, "r²SCAN+rVV10": -2.8, "PBEsol": -4.3, "RPBE": -4.5}}}}, "the lowest form, in r²SCAN": {"form": "The guest lies 1.09 Å from the nearest site, which is one of B.", "guest's nearest atoms' distances, Å": {"B": [1.41, 1.41]}, "guest's Bader charge, e": -1.7, "guest's Bader volume, Å³": 8.3, "quanta of the guest's vibrations, meV": [67, 80, 111], "relaxation volume, Å³": 12.8, "strain energy of the fixed cell, eV": 0.08, "atoms around the guest (x y z from it, Å)": "B 0.00 1.22 0.72; B 0.00 -1.22 0.72; Nb -1.70 0.00 -1.26; Nb 1.70 0.00 -1.26; B -1.57 -1.88 0.65; B 1.57 1.88 0.65; B 1.57 -1.88 0.65; B -1.57 1.88 0.65; B 0.00 0.90 -2.72; B 0.00 -0.90 -2.72; Nb -1.58 0.00 2.40; Nb 1.58 0.00 2.40; Nb 0.00 -2.75 -1.09; Nb 0.00 2.75 -1.09; B -3.07 0.89 0.61; B -3.07 -0.89 0.61; B 3.07 0.89 0.61; B 3.07 -0.89 0.61"}, "the highest saddle for travel within the (0 0 1) plane, in r²SCAN": {"on a hop in which": "the guest moves 1.05 Å", "form": "The guest lies 1.07 Å from the nearest site, which is one of B.", "guest's nearest atoms' distances, Å": {"B": [1.41]}, "guest's Bader charge, e": -1.53, "guest's Bader volume, Å³": 8.1, "quanta of the guest's vibrations across the path, meV": [80, 99], "relaxation volume, Å³": 11.7, "strain energy of the fixed cell, eV": 0.07, "atoms around the guest (x y z from it, Å)": "B 0.46 -0.26 1.31; B -1.28 0.74 1.13; Nb -1.39 -1.23 -0.88; Nb 0.37 1.82 -0.88; Nb 1.97 -1.14 -0.68; B 2.00 0.70 1.15; B 0.39 -2.09 1.15; B 0.33 -0.19 -2.44; B -1.21 0.70 -2.37; B -2.73 -0.21 0.99; B -1.19 2.47 0.99; B 1.89 0.69 -2.35; B 0.34 -1.98 -2.35; Nb -1.19 -1.10 2.75; Nb 0.36 1.58 2.75; Nb -2.76 1.60 -0.69; B -1.19 -2.88 1.00; B 1.90 2.47 1.00"}, "the highest saddle for travel in all three dimensions, in r²SCAN": {"on a hop in which": "the guest moves 1.05 Å", "form": "The guest lies 1.67 Å from the nearest site, which is one of B.", "guest's nearest atoms' distances, Å": {"B": [1.82, 1.82], "Nb": [2.04, 2.04, 2.04]}, "guest's Bader charge, e": -1.3, "guest's Bader volume, Å³": 7.6, "quanta of the guest's vibrations across the path, meV": [82, 82], "relaxation volume, Å³": 10.4, "strain energy of the fixed cell, eV": 0.06, "atoms around the guest (x y z from it, Å)": "B 0.00 0.00 -1.82; B 0.00 0.00 1.82; Nb 0.00 -2.04 0.00; Nb -1.76 1.02 0.00; Nb 1.76 1.02 0.00; B -1.59 -0.92 -1.74; B 1.59 -0.92 -1.74; B 0.00 1.83 -1.74; B -1.59 -0.92 1.74; B 1.59 -0.92 1.74; B 0.00 1.83 1.74"}, "path": {"about": "These hops can be repeated without end, with any steps between forms that differ by under 0.35 Å, which are taken to have no barrier and aren't listed. Energies here are r²SCAN's with the quicker settings, which can be 0.1 eV or more off, over form A, which is the lowest. A form with no energy wasn't fully relaxed in DFT, and its shape may be a learned potential's.", "forms": {"A": {"energy, eV": 0.0, "form": "The guest lies 1.09 Å from the nearest site, which is one of B.", "guest's nearest atoms' distances, Å": {"B": [1.41, 1.41]}}, "B": {"energy, eV": null, "form": "The guest lies 1.15 Å from the nearest site, which is one of B.", "guest's nearest atoms' distances, Å": {"B": [1.42]}}}, "hops": [{"from": "A", "to": "B", "in which": "the guest moves 1.05 Å", "top, eV": 1.02}, {"from": "B", "to": "A", "in which": "the guest moves 1.05 Å", "top, eV": 1.02}]}, "notes_on_the_results": {"doubts": ["In r²SCAN, vacancies of all its elements, in the crystal's own proportions, cost only -0.20 eV each. So the real crystal is probably full of them, and the ideal one may describe it poorly."]}, "run_times": ["a perfect crystal, relaxed in r²SCAN in VASP, 4 runs (1 to 12 atoms): 56 to 417 s each on 32 vCPUs (AMD EPYC, Intel Xeon).", "a perfect crystal, relaxed in PBEsol in VASP, 3 runs (1 to 12 atoms): 43 to 209 s each on 32 vCPUs (AMD EPYC, Intel Xeon).", "a perfect crystal, relaxed in RPBE in VASP, 3 runs (1 to 12 atoms): 41 to 324 s each on 32 vCPUs (AMD EPYC).", "a perfect crystal, relaxed in r²SCAN+rVV10 in VASP, 3 runs (1 to 12 atoms): 102 to 400 s each on 32 vCPUs (AMD EPYC, Intel Xeon).", "a reference gas, relaxed in r²SCAN in VASP, with its vibrations, 3 runs (2 to 3 atoms): 197 to 478 s each on 16 vCPUs (AMD EPYC).", "a reference gas, relaxed in PBEsol in VASP, with its vibrations, 3 runs (2 to 3 atoms): 195 to 297 s each on 16 vCPUs (AMD EPYC, Intel Xeon).", "a reference gas, relaxed in RPBE in VASP, with its vibrations, 3 runs (2 to 3 atoms): 90 to 297 s each on 16 vCPUs (AMD EPYC, Intel Xeon).", "a reference gas, relaxed in r²SCAN+rVV10 in VASP, with its vibrations, 3 runs (2 to 3 atoms): 550 to 1,077 s each on 16 vCPUs (AMD EPYC).", "single points in r²SCAN and r²SCAN+rVV10 in VASP, with Bader charges by critic2, and r²SCAN's levels on the fine mesh, 4 runs (192 to 193 atoms): 6,117 to 7,365 s each on 32 vCPUs (AMD EPYC, Intel Xeon).", "a PBEsol single point in VASP, on the coarse mesh, 4 runs (192 to 193 atoms): 1,001 to 1,648 s each on 16 vCPUs (AMD EPYC).", "a RPBE single point in VASP, on the coarse mesh, 4 runs (192 to 193 atoms): 1,233 to 1,869 s each on 16 vCPUs (AMD EPYC, Intel Xeon).", "a search for forms and paths with the learned potential PET-OMat-S 1.0, which only proposes structures (193 atoms): 3,744 s on 8 vCPUs (Intel Xeon).", "a search for forms and paths with the learned potential PET-MAD-S 1.6, which only proposes structures (193 atoms): 6,689 s on 8 vCPUs (AMD EPYC).", "the choice of the next runs, with any further paths from the learned potential PET-OMat-S 1.0, 5 runs: 2 to 365 s each on 4 vCPUs (AMD EPYC, Intel Xeon).", "a r²SCAN single point in VASP, to screen a proposed structure, 7 runs (193 atoms): 956 to 1,915 s each on 16 vCPUs (AMD EPYC).", "a r²SCAN relaxation in VASP, with the guest's force constants (193 atoms): 8,395 s on 32 vCPUs (AMD EPYC).", "a r²SCAN search for a saddle in VASP, with the guest's force constants and a descent to its ends, 3 runs (193 atoms): 4,604 to 15,973 s each on 32 vCPUs (AMD EPYC).", "PBEsol single points in VASP, with and without spin, 2 runs (193 atoms): 3,080 to 3,626 s each on 16 vCPUs (AMD EPYC)."]}